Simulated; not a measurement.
{"material": "amorphous Si₅₉Al₂₈La₁₃ oxynitride with 26% N", "family": "silicate glasses and oxynitrides", "design": {"base": "Si", "second": "Al", "second_percent": 28, "third": "La", "third_percent": 13, "fourth": null, "fourth_percent": 0, "nitrogen": 26}, "nominal_atomic_percent": {"Al": 10.82, "La": 5.02, "N": 15.96, "O": 45.41, "Si": 22.79}, "method": "One cell of this glass, which learned potentials quenched from the melt and DFT then relaxed. One cell's values scatter about the glass's. Springs kept the hot anions from pairing. So fast a quench leaves more disorder than a real glass has, and the composition may really crystallise or unmix. VASP then calculated the cells in r²SCAN+rVV10 at one k-point, without spin. A cell counts as relaxed if no force is over 0.15 eV/Å. A learned potential proposes how the ions follow a strain or a field, and directions in which it slides are pinned. That can leave one cell's modulus a fifth too high. The moduli are Voigt's averages, an upper bound. Neighbours are counted within 1.32 times the cation's usual distance to its three nearest anions, and their means are over the cations. The mean bond length averages each kind of bond's median. The formation energy is from the elements' crystals and molecules, whose runs had their own cutoff and k-meshes, with no correction. The electrons' responses are plain r²SCAN's. The spectrum is of independent electrons on a finer mesh, with the empty bands raised by HSE06's shift. Tauc's line is fitted where α is 30,000 to 200,000 per cm, and no gap is given where it ends well below the cells' lowest transitions. The index is at 633 nm, from ε∞ in a finite field, with that spectrum's dispersion.", "check_against_measurements": {"summary": "Against measurements on dense films and bulk glasses of oxides and oxynitrides, this method's mean error, and its root-mean-square error in a change, were: density 1% low and 5% (45 cases); Young's modulus 18% low and 21% (29 cases); index 1% high and 3% (34 cases); dielectric constant κ 3% low and 37% (76 cases); Tauc gap 13% low and 23% (31 cases, and 1 with no value). Over amorphous materials of all sorts, they were 1% high and 2% for 50 bond lengths, and 1% high and 13% for 53 coordination numbers. No formation energy or thermal conductivity was compared.", "properties": {"density": {"bar": "met", "least_change_taken_as_resolved": "12%"}, "Young's modulus": {"bar": "missed, with an error in a change of 21% (23% among films), against a bar of 11% and 64% for predicting no change", "least_change_taken_as_resolved": "26%"}, "refractive index": {"bar": "missed, with an error in a change of 4.1% among films, against a bar of 3.5% and 19% for predicting no change", "least_change_taken_as_resolved": "7%"}, "dielectric constant κ": {"bar": "missed, with an error in a change of 37% (45% among films), against a bar of 15% and 90% for predicting no change", "least_change_taken_as_resolved": "57%"}, "Tauc gap": {"bar": "missed, with an error in a change of 23%, against a bar of 9% and 39% for predicting no change", "least_change_taken_as_resolved": "26%"}, "mean bond length": {"bar": "missed, with an error in a change of 2.7% among films, against a bar of 2% and 22% for predicting no change", "least_change_taken_as_resolved": "4%"}, "mean coordination number": {"bar": "missed, with an error in a change of 13% (15% among films), against a bar of 10% and 69% for predicting no change", "least_change_taken_as_resolved": "17%"}}}, "atoms_in_the_cell": {"Al": 11, "La": 5, "N": 16, "O": 46, "Si": 23}, "density_g_per_cm3": 3.337, "youngs_modulus_gpa": 120.652, "mean_coordination": 4.282, "mean_bond_length_angstrom": 1.858, "formation_energy_ev_per_atom": -2.619, "bulk_modulus_gpa": 79.543, "shear_modulus_gpa": 48.369, "failures": [], "structure_from_the_learned_potential": {"cubic_cell_side_angstrom": 10.899, "positions_angstrom": {"Al": [[9.64, 4.99, 1.658], [6.902, 5.332, 7.868], [1.904, 2.002, 6.907], [6.245, 5.97, 5.428], [2.867, 2.49, 9.909], [8.059, 10.539, 2.439], [0.459, 4.49, 10.445], [4.817, 10.346, 2.176], [9.03, 7.545, 3.008], [4.503, 3.531, 6.317], [4.25, 5.793, 1.314]], "La": [[6.113, 0.851, 5.243], [0.388, 1.601, 1.807], [1.592, 10.503, 9.589], [1.745, 4.749, 3.139], [7.473, 0.022, 10.138]], "N": [[4.689, 2.707, 9.556], [1.963, 3.997, 9.591], [2.896, 1.239, 8.339], [5.218, 7.233, 0.765], [1.036, 8.419, 1.271], [0.011, 2.529, 6.74], [4.483, 2.951, 4.554], [6.655, 4.789, 4.069], [7.336, 6.709, 6.74], [2.27, 1.251, 5.211], [1.478, 10.475, 3.124], [7.244, 3.112, 10.696], [6.021, 5.417, 9.479], [6.483, 9.944, 1.436], [8.28, 1.151, 1.468], [7.694, 7.453, 1.81]], "O": [[0.289, 4.13, 1.337], [5.301, 8.699, 3.161], [2.817, 3.74, 6.969], [8.778, 1.731, 8.818], [3.791, 9.012, 5.404], [1.952, 1.438, 0.07], [3.335, 6.041, 8.204], [2.496, 7.843, 10.073], [2.839, 7.97, 3.247], [3.402, 9.783, 1.368], [0.894, 5.549, 7.758], [4.418, 0.586, 3.44], [8.851, 5.697, 0.258], [2.755, 8.677, 7.784], [8.277, 7.568, 4.506], [5.632, 4.777, 6.672], [8.51, 3.744, 2.408], [4.215, 5.008, 2.898], [10.87, 0.304, 8.154], [8.107, 4.143, 8.234], [9.508, 9.317, 2.396], [6.054, 2.891, 2.256], [7.523, 2.236, 4.398], [4.79, 6.726, 4.837], [10.453, 0.143, 4.805], [10.095, 6.953, 6.367], [7.306, 7.735, 10.025], [7.954, 10.46, 4.235], [8.894, 9.178, 6.36], [2.52, 6.115, 1.21], [10.16, 6.241, 2.759], [1.313, 9.714, 5.889], [5.646, 0.222, 8.839], [2.535, 2.509, 2.71], [0.455, 6.241, 10.515], [0.146, 2.938, 3.892], [9.974, 3.519, 10.102], [4.936, 7.91, 9.043], [0.63, 4.908, 5.331], [10.655, 10.647, 0.351], [4.709, 4.356, 0.547], [1.823, 7.15, 5.838], [9.107, 4.133, 5.158], [9.534, 8.36, 10.873], [8.679, 0.785, 6.524], [5.144, 2.012, 6.987]], "Si": [[8.38, 7.221, 0.262], [7.493, 2.629, 1.463], [2.417, 8.627, 6.203], [10.6, 3.482, 5.335], [10.447, 9.212, 1.021], [4.637, 1.437, 8.453], [1.582, 7.091, 0.316], [3.313, 1.798, 3.93], [0.577, 6.201, 6.332], [5.668, 3.913, 10.254], [7.962, 3.741, 4.089], [8.533, 3.262, 9.487], [1.199, 10.864, 4.719], [8.602, 7.564, 6.081], [4.186, 8.007, 4.175], [9.076, 10.507, 5.449], [9.861, 1.401, 7.556], [2.182, 9.218, 2.307], [2.274, 4.795, 8.19], [3.406, 7.542, 8.766], [5.83, 6.983, 10.062], [5.35, 3.922, 3.376], [6.216, 8.224, 1.734]]}}, "structure_relaxed_by_dft": {"cubic_cell_side_angstrom": 10.893, "positions_angstrom": {"Al": [[9.637, 4.986, 1.662], [6.895, 5.33, 7.865], [1.899, 1.994, 6.911], [6.249, 5.975, 5.436], [2.867, 2.474, 9.91], [8.042, 10.538, 2.447], [0.463, 4.488, 10.433], [4.82, 10.352, 2.173], [9.028, 7.546, 3.01], [4.501, 3.535, 6.32], [4.237, 5.794, 1.322]], "La": [[6.124, 0.867, 5.266], [0.378, 1.607, 1.802], [1.577, 10.484, 9.593], [1.736, 4.744, 3.131], [7.489, 0.023, 10.134]], "N": [[4.695, 2.674, 9.58], [1.966, 3.983, 9.584], [2.896, 1.233, 8.34], [5.215, 7.226, 0.759], [1.039, 8.426, 1.254], [0.012, 2.53, 6.743], [4.485, 2.956, 4.558], [6.654, 4.796, 4.069], [7.333, 6.713, 6.756], [2.271, 1.251, 5.21], [1.47, 10.471, 3.111], [7.245, 3.121, 10.696], [6.001, 5.401, 9.469], [6.484, 9.943, 1.437], [8.283, 1.156, 1.47], [7.687, 7.448, 1.807]], "O": [[0.291, 4.131, 1.331], [5.304, 8.689, 3.156], [2.812, 3.735, 6.963], [8.763, 1.738, 8.803], [3.784, 9.022, 5.378], [1.941, 1.426, 0.074], [3.334, 6.036, 8.193], [2.494, 7.839, 10.053], [2.836, 7.961, 3.236], [3.411, 9.779, 1.359], [0.892, 5.551, 7.755], [4.423, 0.588, 3.447], [8.84, 5.673, 0.259], [2.759, 8.672, 7.764], [8.275, 7.561, 4.508], [5.637, 4.771, 6.671], [8.511, 3.744, 2.411], [4.207, 5.019, 2.908], [10.847, 0.293, 8.159], [8.106, 4.15, 8.233], [9.501, 9.313, 2.404], [6.049, 2.902, 2.251], [7.538, 2.233, 4.383], [4.789, 6.728, 4.853], [10.442, 0.148, 4.789], [10.094, 6.952, 6.358], [7.304, 7.716, 10.013], [7.935, 10.454, 4.241], [8.894, 9.176, 6.362], [2.509, 6.116, 1.206], [10.161, 6.244, 2.752], [1.301, 9.708, 5.875], [5.666, 0.211, 8.821], [2.539, 2.519, 2.718], [0.448, 6.24, 10.494], [0.138, 2.935, 3.886], [9.98, 3.5, 10.094], [4.941, 7.904, 9.029], [0.64, 4.9, 5.326], [10.622, 10.639, 0.343], [4.7, 4.361, 0.553], [1.823, 7.146, 5.82], [9.105, 4.142, 5.165], [9.532, 8.336, 10.878], [8.673, 0.789, 6.518], [5.138, 2.023, 6.995]], "Si": [[8.372, 7.2, 0.262], [7.489, 2.632, 1.465], [2.414, 8.628, 6.181], [10.593, 3.476, 5.337], [10.435, 9.205, 1.026], [4.638, 1.424, 8.456], [1.575, 7.093, 0.306], [3.318, 1.799, 3.937], [0.58, 6.196, 6.324], [5.657, 3.901, 10.257], [7.962, 3.748, 4.092], [8.527, 3.265, 9.487], [1.197, 10.865, 4.706], [8.596, 7.559, 6.085], [4.186, 7.998, 4.163], [9.072, 10.502, 5.443], [9.856, 1.404, 7.55], [2.185, 9.217, 2.296], [2.271, 4.789, 8.188], [3.41, 7.54, 8.748], [5.825, 6.964, 10.053], [5.347, 3.927, 3.381], [6.213, 8.221, 1.724]]}}, "run_times": ["melt and quench on the learned potential PET-MAD-S 1.6 (with VASP's single points, to correct its pressure), 6 runs (98 to 101 atoms): 2,557 to 7,347 s each on 4 vCPUs (AMD EPYC, Intel Xeon).", "r²SCAN+rVV10 relaxation in VASP, 6 runs (98 to 101 atoms): 185 to 1,654 s each on 16 vCPUs (AMD EPYC, Intel Xeon).", "r²SCAN response to a field in VASP, 4 runs (101 atoms): 1,493 to 2,316 s each on 16 vCPUs (AMD EPYC, Intel Xeon).", "r²SCAN+rVV10 force constants in VASP, 4 runs (101 atoms): 493 to 870 s each on 16 vCPUs (AMD EPYC, Intel Xeon).", "r²SCAN+rVV10 elastic constants in VASP, 6 runs (98 to 101 atoms): 911 to 1,244 s each on 16 vCPUs (AMD EPYC, Intel Xeon).", "HSE06 levels in VASP, 4 runs (101 atoms): 157 to 272 s each on 16 vCPUs (AMD EPYC).", "r²SCAN optical spectrum in VASP, 4 runs (101 atoms): 658 to 923 s each on 16 vCPUs (AMD EPYC, Intel Xeon)."]}